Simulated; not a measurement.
{"formula": "YSb3Te6", "space_group": "P2_1/m", "property": "spin–orbit splittings at the band edges", "method": {"name": "r²SCAN with spin–orbit coupling", "program": "dft", "known_error": "In our tests on 11 semiconductors with no atom heavier than tellurium, r²SCAN's split-off energies were typically 5% under the measured ones (in Carrier and Wei, arXiv:cond-mat/0403409), while its gaps are usually too narrow, and its spin splittings have had only one test against measurement (Sakano et al., arXiv:1205.3005)."}, "notes": ["The bands, and so the gap, were made self-consistent with spin–orbit coupling, with no atom moved.", "The crystal has an inversion, which with time reversal keeps every level twofold, so no band's spins are split.", "Coordinates of k are in the reciprocal axes of the conventional cell.", "The remaining notes are on the crystal's structure and ground state.", "Without spin–orbit coupling, a narrow gap in r²SCAN+rVV10 of a compound of Sb, Te, Hg or Tl can be too wide as well as too narrow.", "With spin–orbit coupling a gap in r²SCAN+rVV10 is usually too narrow, so it needn't be nearer the real one than the gap without."], "caution": "The crystal's structure or ground state is in some doubt; see the notes after the results.", "structure": {"cell": {"a": 12.932, "b": 4.229, "c": 12.899, "beta": 109.24}, "sites": [["Y", "2e", 0.1919, 0.25, 0.0413], ["Sb", "2e", 0.343, 0.25, 0.4481], ["Sb", "2e", 0.6037, 0.25, 0.1428], ["Sb", "2e", 0.9577, 0.25, 0.6964], ["Te", "2e", 0.1258, 0.25, 0.4742], ["Te", "2e", 0.2359, 0.25, 0.8026], ["Te", "2e", 0.5715, 0.25, 0.3904], ["Te", "2e", 0.6109, 0.25, 0.9227], ["Te", "2e", 0.7641, 0.25, 0.7572], ["Te", "2e", 0.9713, 0.25, 0.1053]], "relaxed_in": "r²SCAN+rVV10", "starting_structure": "a calculated one from the Alexandria database"}, "values": {"r²SCAN_gap_without_the_coupling_eV": 0.49, "r²SCAN_gap_with_the_coupling_eV": 0.34, "valence_top_at": "zone-boundary point k = (0, 0, 0.5)", "conduction_bottom_at": "zone-boundary point k = (0.5, 0, 0)", "valence_spin_splitting_meV": 0, "valence_spin_splitting_coefficient_α_eV_Å": 0, "conduction_spin_splitting_meV": 0, "conduction_spin_splitting_coefficient_α_eV_Å": 0}, "ground_state": {"method": "r²SCAN+rVV10", "program": "dft", "energy_above_hull_meV_per_atom": 33, "magnetic_order": "none"}, "notes_on_the_results": {"notes": ["Without the coupling, neither edge is a threefold level that lies clear of the other bands, so no split-off energy is given.", "The remaining notes are on the crystal's structure and ground state.", "The ground state's band edges weren't searched for again with spin–orbit coupling, so its gap with that may be too wide."]}, "run_times": {"this_property": ["r²SCAN single point, 2 runs (20 atoms): 12 s (18 k-points) and 36 s (56 k-points) on 4 vCPUs (Intel Xeon 6975P-C).", "r²SCAN single point with band energies, 2 runs (20 atoms, 48 k-points): 3 s (bands at 10 k-points) and 3 s (bands at 82 k-points) on one H100 GPU.", "r²SCAN single point with band energies, 2 runs (20 atoms, 48 k-points): 25 s (bands at 38 k-points) and 29 s (bands at 45 k-points) on 16 vCPUs (AMD EPYC).", "r²SCAN+SOC single point with band energies (20 atoms, 32 k-points, with a search for the band edges over many further k-points): 39 s on 16 vCPUs (AMD EPYC).", "Together these used 28 vCPU-minutes and 6 s of an H100."]}}